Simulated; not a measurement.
{"material": "amorphous Zn₇₃W₁₄Ga₁₃ oxide", "family": "amorphous oxide semiconductors", "design": {"base": "Zn", "second": "Ga", "second_percent": 13, "third": "W", "third_percent": 14, "fourth": null, "fourth_percent": 0}, "nominal_atomic_percent": {"Ga": 5.54, "O": 57.36, "W": 5.97, "Zn": 31.13}, "method": "One cell of this glass, which learned potentials quenched from the melt and DFT then relaxed. One cell's values scatter about the glass's. Springs kept the hot anions from pairing. So fast a quench leaves more disorder than a real glass has, and the composition may really crystallise or unmix. VASP then calculated the cells in r²SCAN+rVV10 at one k-point, without spin. A cell counts as relaxed if no force is over 0.15 eV/Å. A learned potential proposes how the ions follow a strain or a field, and directions in which it slides are pinned. That can leave one cell's modulus a fifth too high. The moduli are Voigt's averages, an upper bound. Neighbours are counted within 1.32 times the cation's usual distance to its three nearest anions, and their means are over the cations. The mean bond length averages each kind of bond's median. The formation energy is from the elements' crystals and molecules, whose runs had their own cutoff and k-meshes, with no correction. The electrons' responses are plain r²SCAN's. ε∞ is from our DFT code, by perturbation theory on a 3×3×3 mesh, with the cells as VASP had relaxed them. The ions' part of κ is VASP's, with Born charges from a finite field at one k-point. The spectrum is VASP's, of independent electrons on a 3×3×3 mesh, with the empty bands raised by HSE06's shift. Tauc's line is fitted where α is 30,000 to 200,000 per cm, and no gap is given where it ends well below the cells' lowest transitions. The index is at 633 nm, from our DFT code's ε∞, with that spectrum's dispersion.", "check_against_measurements": {"summary": "Against measurements on dense films and bulk glasses of oxides and oxynitrides, this method's mean error, and its root-mean-square error in a change, were: density 1% low and 5% (45 cases); Young's modulus 18% low and 21% (29 cases); index 1% high and 3% (34 cases); dielectric constant κ 3% low and 37% (76 cases); Tauc gap 13% low and 23% (31 cases, and 1 with no value). Over amorphous materials of all sorts, they were 1% high and 2% for 50 bond lengths, and 1% high and 13% for 53 coordination numbers. No formation energy or thermal conductivity was compared. Those cases had ε∞ from VASP's finite field at one k-point, so the index and κ with our DFT code's ε∞ haven't been compared with measurements.", "properties": {"density": {"bar": "met", "least_change_taken_as_resolved": "12%"}, "Young's modulus": {"bar": "missed, with an error in a change of 21% (23% among films), against a bar of 11% and 64% for predicting no change", "least_change_taken_as_resolved": "26%"}, "refractive index": {"bar": "missed, with an error in a change of 4.1% among films, against a bar of 3.5% and 19% for predicting no change", "least_change_taken_as_resolved": "7%"}, "dielectric constant κ": {"bar": "missed, with an error in a change of 37% (45% among films), against a bar of 15% and 90% for predicting no change", "least_change_taken_as_resolved": "57%"}, "mean bond length": {"bar": "missed, with an error in a change of 2.7% among films, against a bar of 2% and 22% for predicting no change", "least_change_taken_as_resolved": "4%"}, "mean coordination number": {"bar": "missed, with an error in a change of 13% (15% among films), against a bar of 10% and 69% for predicting no change", "least_change_taken_as_resolved": "17%"}}}, "atoms_in_the_cell": {"Ga": 6, "O": 59, "W": 6, "Zn": 32}, "density_g_per_cm3": 6.181, "youngs_modulus_gpa": 89.852, "mean_coordination": 4.568, "mean_bond_length_angstrom": 1.965, "formation_energy_ev_per_atom": -1.783, "static_dielectric_constant": 19.523, "refractive_index": 2.107, "bulk_modulus_gpa": 83.687, "shear_modulus_gpa": 34.008, "electronic_dielectric_constant": 4.233, "hse06_gap_between_levels_at_gamma_ev": 3.157, "failures": [], "structure_from_the_learned_potential": {"cubic_cell_side_angstrom": 10.756, "positions_angstrom": {"Ga": [[8.414, 6.04, 3.162], [1.508, 10.053, 6.743], [1.673, 3.85, 7.047], [7.239, 8.674, 7.139], [10.504, 10.235, 1.463], [5.908, 1.814, 2.5]], "O": [[6.59, 0.792, 6.381], [0.804, 8.89, 0.609], [3.514, 2.962, 9.732], [0.116, 7.222, 9.022], [1.889, 7.611, 4.083], [0.066, 9.683, 7.982], [5.565, 8.872, 6.524], [9.491, 0.039, 0.061], [9.939, 2.913, 0.463], [4.179, 5.438, 3.109], [8.731, 9.256, 6.077], [0.241, 6.778, 6.188], [6.842, 5.078, 2.806], [4.529, 0.745, 1.8], [8.601, 1.869, 4.984], [1.826, 3.384, 1.312], [1.024, 5.019, 3.672], [2.733, 0.569, 10.734], [0.617, 5.407, 0.462], [4.685, 8.664, 3.813], [2.52, 2.196, 7.3], [5.778, 7.603, 9.533], [0.528, 0.246, 5.513], [9.416, 5.02, 2.019], [10.078, 7.438, 3.347], [8.023, 7.001, 7.563], [5.51, 7.005, 1.401], [0.848, 1.845, 9.303], [1.613, 4.954, 8.562], [2.827, 4.882, 6.019], [7.577, 9.711, 8.607], [5.025, 2.903, 6.385], [7.611, 2.034, 1.799], [2.4, 8.374, 6.761], [4.858, 0.544, 8.843], [2.456, 10.474, 8.336], [6.617, 9.874, 0.719], [2.936, 7.625, 9.484], [10.699, 3.57, 6.564], [5.922, 5.867, 5.54], [6.185, 2.821, 4.065], [3.896, 5.611, 0.244], [9.145, 5.38, 4.743], [6.892, 2.093, 9.886], [2.773, 2.399, 3.977], [8.809, 4.534, 9.21], [6.491, 4.713, 0.169], [7.643, 3.742, 6.628], [3.988, 8.967, 0.752], [5.49, 4.914, 8.397], [8.639, 7.633, 0.558], [6.466, 0.165, 3.526], [7.481, 7.63, 3.505], [10.6, 2.729, 3.174], [9.153, 10.031, 2.745], [4.846, 3.299, 1.712], [1.205, 0.193, 2.361], [8.918, 1.335, 7.865], [3.568, 10.596, 5.729]], "W": [[5.416, 5.09, 1.745], [0.036, 3.845, 1.671], [4.374, 7.385, 10.586], [2.563, 1.48, 9.152], [0.507, 6.582, 4.413], [6.681, 2.483, 5.743]], "Zn": [[9.433, 0.434, 6.214], [2.363, 4.555, 10.415], [9.797, 3.495, 4.859], [10.539, 5.307, 9.3], [2.939, 4.365, 4.109], [5.53, 10.185, 5.048], [7.731, 5.721, 6.064], [8.026, 3.474, 0.115], [5.442, 3.406, 9.556], [3.517, 1.758, 5.67], [2.41, 9.888, 1.339], [5.548, 7.014, 4.145], [1.837, 6.785, 7.754], [8.914, 8.832, 4.279], [4.679, 4.971, 6.694], [9.85, 7.976, 7.507], [6.924, 0.796, 8.413], [4.308, 9.937, 7.568], [7.611, 8.604, 10.084], [5.32, 9.681, 2.325], [10.492, 7.199, 0.392], [1.11, 1.273, 3.979], [7.74, 0.739, 0.353], [1.252, 8.904, 9.424], [7.16, 5.643, 8.901], [3.277, 8.606, 5.077], [10.084, 0.426, 9.065], [8.359, 0.983, 3.297], [7.773, 8.716, 1.894], [9.255, 3.21, 7.846], [3.106, 2.106, 1.962], [4.911, 0.128, 10.683]]}}, "structure_relaxed_by_dft": {"cubic_cell_side_angstrom": 10.698, "positions_angstrom": {"Ga": [[8.356, 6.051, 3.059], [1.518, 10.013, 6.691], [1.656, 3.808, 7.009], [7.168, 8.602, 7.109], [10.539, 10.216, 1.473], [5.876, 1.79, 2.504]], "O": [[6.509, 0.779, 6.349], [0.869, 8.839, 0.635], [3.485, 2.968, 9.682], [0.138, 7.202, 8.997], [1.877, 7.505, 4.037], [0.044, 9.648, 7.915], [5.487, 8.816, 6.5], [9.483, 0.005, 0.069], [9.9, 2.829, 0.43], [4.125, 5.44, 3.094], [8.644, 9.214, 6.048], [0.21, 6.752, 6.145], [6.762, 5.087, 2.808], [4.523, 0.696, 1.794], [8.515, 1.887, 4.994], [1.808, 3.343, 1.323], [0.968, 4.917, 3.631], [2.69, 0.614, 0.032], [0.617, 5.364, 0.491], [4.635, 8.638, 3.766], [2.498, 2.147, 7.251], [5.847, 7.505, 9.459], [0.469, 0.218, 5.469], [9.305, 4.93, 1.957], [10.029, 7.401, 3.272], [7.995, 6.954, 7.534], [5.477, 6.991, 1.399], [0.826, 1.855, 9.232], [1.589, 4.909, 8.522], [2.774, 4.884, 5.975], [7.504, 9.661, 8.572], [5.0, 2.911, 6.388], [7.581, 2.064, 1.793], [2.389, 8.311, 6.728], [4.761, 0.588, 8.78], [2.42, 10.372, 8.358], [6.632, 9.837, 0.708], [2.974, 7.558, 9.39], [10.622, 3.531, 6.521], [5.874, 5.903, 5.517], [6.108, 2.835, 4.054], [3.872, 5.572, 0.266], [9.106, 5.385, 4.663], [6.826, 2.076, 9.852], [2.772, 2.373, 3.958], [8.742, 4.528, 9.196], [6.448, 4.706, 0.173], [7.587, 3.773, 6.608], [4.044, 8.948, 0.653], [5.4, 4.927, 8.373], [8.617, 7.552, 0.595], [6.482, 0.159, 3.512], [7.436, 7.642, 3.466], [10.483, 2.631, 3.149], [9.19, 10.026, 2.761], [4.791, 3.255, 1.706], [1.318, 0.234, 2.364], [8.829, 1.349, 7.852], [3.455, 10.522, 5.716]], "W": [[5.343, 5.032, 1.719], [0.019, 3.777, 1.659], [4.412, 7.326, 10.499], [2.553, 1.474, 9.114], [0.468, 6.503, 4.374], [6.655, 2.483, 5.717]], "Zn": [[9.353, 0.421, 6.225], [2.337, 4.535, 10.371], [9.731, 3.496, 4.813], [10.466, 5.299, 9.267], [2.903, 4.332, 4.063], [5.519, 10.107, 5.017], [7.692, 5.719, 5.998], [7.985, 3.472, 0.137], [5.401, 3.381, 9.471], [3.549, 1.748, 5.644], [2.489, 9.792, 1.357], [5.487, 6.949, 4.037], [1.855, 6.723, 7.709], [8.892, 8.792, 4.265], [4.639, 4.979, 6.648], [9.8, 7.938, 7.472], [6.856, 0.799, 8.359], [4.237, 9.846, 7.554], [7.636, 8.539, 10.034], [5.352, 9.596, 2.296], [10.485, 7.167, 0.432], [1.107, 1.271, 4.012], [7.753, 0.756, 0.351], [1.286, 8.869, 9.367], [7.086, 5.651, 8.879], [3.244, 8.523, 5.034], [10.051, 0.444, 9.014], [8.391, 1.042, 3.272], [7.818, 8.751, 1.887], [9.187, 3.22, 7.821], [3.009, 1.962, 1.927], [4.937, 0.137, 10.607]]}}, "run_times": ["r²SCAN response to a field in our DFT code, 4 runs (103 atoms): 31 to 43 s each on one H100."]}